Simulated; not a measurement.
{"formula": "CaHfSiO5", "space_group": "C2/c", "property": "surface energy and band edges", "of": {"face": "(1 1 0)", "termination": "O, with CaSiO at 0.33 Å, O at 0.66 Å and O at 1.43 Å beneath it as cut"}, "method": {"name": "r²SCAN on a slab, with HSE06 for the band edges that are marked so", "program": "dft", "known_error": "In our tests on ten faces, ionisation energies were on average 0.4 eV off in HSE06 and 0.8 in r²SCAN, and up to 1.1 and 1.7 too low (MgO), and seven faces' affinities 0.3 and 0.4 eV off on average, and up to 0.9 and 1.2; the surface energy is untested."}, "notes": ["The band edges are the crystal's own, and leave out the face's states in the gap.", "The cut breaks 10.0 Ca–O (2.43 to 2.48 Å) and 5.0 Si–O (1.64 Å) bonds per nm², for the two new faces together.", "The slab is bare and stoichiometric. A learned potential (PET-OMat) chose its cut and starting positions, from which r²SCAN relaxed it, with its middle held. A reconstruction may have been missed.", "The values leave out spin–orbit coupling.", "The remaining notes are on the crystal's structure and ground state.", "The gap in r²SCAN is typically 20 to 30% too narrow, by our tests."], "caution": "Some of these results are doubtful; see the notes after them.", "structure": {"cell": {"a": 6.738, "b": 8.904, "c": 7.367, "beta": 113.47}, "sites": [["Ca", "4e", 0, 0.3342, 0.25], ["Hf", "4a", 0, 0, 0], ["Si", "4e", 0, 0.6795, 0.25], ["O", "4e", 0, 0.0867, 0.25], ["O", "8f", 0.1064, 0.2141, 0.6302], ["O", "8f", 0.1753, 0.4345, 0.907]], "relaxed_in": "r²SCAN", "starting_structure": "a calculated one from the Alexandria database", "slab": {"atoms": 64, "thickness_A": 20.3, "surface_cell": {"a": 5.58, "b": 7.37, "gamma": 103.9}}}, "values": {"surface_energy_J_per_m2": 1.48, "ionisation_energy_eV": 7.08, "electron_affinity_eV": 1.49, "ionisation_energy_hse06_eV": 7.93, "electron_affinity_hse06_eV": 1.22, "gap_at_face_eV": 4.44, "filled_surface_states_above_valence_top_eV": 1.15, "tensile_surface_stress_averaged_over_directions_N_per_m": -1.9, "outer_atoms_move_out_from_slab_middle_A": {"O": -0.15}}, "ground_state": {"method": "r²SCAN", "program": "dft", "energy_above_hull_meV_per_atom": 7, "magnetic_order": "none"}, "notes_on_the_results": {"notes": ["Relaxing forms new Si–O bonds of 1.74 Å in place of severed ones.", "It moves Si atoms by up to 1.2 Å, so the values are of a face that has rearranged, and may no longer end as it was cut.", "Another cut of this face, which the learned potential puts about as low or lower, wasn't calculated to the end or failed a check."]}, "run_times": {"this_property": ["The learned potential PET-OMat, first guess at the structure, which DFT may not use (16 atoms): 9 s on 4 vCPUs (AMD EPYC).", "The learned potential PET-OMat, screening and relaxations of candidate slabs, 3 runs (at most 128 atoms): from 2.9 min (1 face) to 20 min (15 faces) on 16 vCPUs, summing to 28 min.", "r²SCAN relaxation in a fixed cell, 8 runs (cell with vacuum): from 17 s (48 atoms, 9 k-points, 7 steps) to 65 s (80 atoms, 9 k-points, 8 steps) on 16 vCPUs (AMD EPYC), summing to 4.8 min.", "r²SCAN single point, 11 runs (cell with vacuum): from 9 s (48 atoms, 6 k-points) to 40 s (80 atoms, 12 k-points) on 16 vCPUs (AMD EPYC), summing to 4.3 min.", "r²SCAN single point, 3 runs (16 atoms): from 13 s (72 k-points) to 15 s (60 k-points) on 4 vCPUs, summing to 42 s.", "r²SCAN single point with band energies, 4 runs (cell with vacuum): from 58 s (64 atoms, 12 k-points, bands at 29 k-points) to 2.2 min (80 atoms, 12 k-points, bands at 29 k-points) on 16 vCPUs (AMD EPYC), summing to 5.3 min.", "r²SCAN single point with band energies, 2 runs (16 atoms, bands at 1 k-point): 7 s (30 k-points) and 8 s (45 k-points) on 4 vCPUs (AMD EPYC).", "HSE06 single point with band energies (16 atoms, 30 k-points, bands at 4 k-points): 15 s on 16 vCPUs (AMD EPYC).", "HSE06 single point, 2 runs (cell with vacuum): 55 s (48 atoms, 6 k-points) and 71 s (64 atoms, 4 k-points) on 16 vCPUs (AMD EPYC).", "Together these used 12 vCPU-hours.", "These runs were for 4 cuts of its faces together."]}}